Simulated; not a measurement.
{"formula": "C13H14N2O3", "space_group": "P2_1", "property": "Bader charges", "method": {"name": "r²SCAN+rVV10, with Bader's analysis of the density", "program": "our DFT code", "known_error": "In our tests on over 100 crystals, our DFT code's and VASP's mean charges of an element differed by 0.01 e in the median, and by about 0.3 e at most, in perchlorates, where our DFT code's match a calculation with all the electrons."}, "notes": ["Sites are numbered by element in the order of the structure's list, and are given only where an element's atoms differ by 0.05 e or more.", "A Bader charge is not an oxidation state: in a salt it's usually smaller, and in an alloy it also counts how the atoms share the space.", "Our own script averages the atoms' charges, and gives any maximum of the density on a bond between two like atoms of a non-metal or metalloid to those atoms.", "The remaining notes are on the crystal's structure and ground state.", "In a crystal of molecules, the gap in r²SCAN+rVV10 was typically 35 to 45% narrower than by G₀W₀ in our tests."], "values": {"mean_charges_e": {"C": 0.34, "H": 0.07, "O": -1.21, "N": -0.86}, "charges_of_unlike_sites_e": {"C1": -0.05, "C2": -0.01, "C3": -0.04, "C4": -0.01, "C5": 0.38, "C6": -0.04, "C7": 0.34, "C8": -0.01, "C9": 1.53, "C10": -0.01, "C11": 0.66, "C12": 1.64, "C13": 0.01, "H1": 0.07, "H2": 0.06, "H3": 0.09, "H4": 0.06, "H5": 0.08, "H6": 0.06, "H7": 0.06, "H8": 0.06, "H9": 0.09, "H10": 0.09, "H11": 0.04, "H12": 0.06, "H13": 0.06, "H14": 0.05, "O1": -1.24, "O2": -1.17, "O3": -1.22, "N1": -0.92, "N2": -0.8}, "mean_basin_volumes_Å3": {"C": 9.5, "H": 6.7, "O": 16.9, "N": 13.6}}, "structure": {"cell": {"a": 6.217, "b": 11.472, "c": 8.486, "beta": 98.16}, "sites": [["C", "2a", 0.0055, 0, 0.0736], ["C", "2a", 0.0364, 0.1532, 0.8835], ["C", "2a", 0.1269, 0.0874, 0.0141], ["C", "2a", 0.1691, 0.1946, 0.463], ["C", "2a", 0.1747, 0.6296, 0.1848], ["C", "2a", 0.2056, 0.4769, -0.0015], ["C", "2a", 0.233, 0.8139, 0.8135], ["C", "2a", 0.2976, 0.542, 0.1292], ["C", "2a", 0.3121, 0.8652, 0.541], ["C", "2a", 0.3748, 0.4462, 0.5827], ["C", "2a", 0.3684, 0.2547, 0.4319], ["C", "2a", 0.4246, 0.7709, 0.2977], ["C", "2a", 0.4991, 0.336, 0.5495], ["H", "2a", 0.0535, 0.2577, 0.4984], ["H", "2a", 0.0746, 0.9506, 0.1778], ["H", "2a", 0.1274, 0.2224, 0.8367], ["H", "2a", 0.096, 0.1463, 0.3586], ["H", "2a", 0.0867, 0.8644, 0.7748], ["H", "2a", 0.1896, 0.7259, 0.8462], ["H", "2a", 0.2047, 0.1321, 0.5606], ["H", "2a", 0.2386, 0.4248, 0.645], ["H", "2a", 0.2902, 0.1072, 0.0707], ["H", "2a", 0.3001, 0.4088, 0.9525], ["H", "2a", 0.3104, 0.489, 0.4712], ["H", "2a", 0.326, 0.855, 0.9173], ["H", "2a", 0.463, 0.5268, 0.1852], ["H", "2a", 0.4839, 0.5062, 0.6551], ["O", "2a", 0.1548, 0.9267, 0.4964], ["O", "2a", 0.2615, 0.6965, 0.3175], ["O", "2a", 0.5004, 0.7814, 0.1757], ["N", "2a", 0.3581, 0.8098, 0.6831], ["N", "2a", 0.452, 0.244, 0.3025]], "relaxed_in": "r²SCAN+rVV10", "starting_structure": "a measured one from the Crystallography Open Database"}, "ground_state": {"method": "r²SCAN+rVV10", "program": "our DFT code", "energy_above_hull_meV_per_atom": 222, "magnetic_order": "none"}, "notes_on_the_results": {"notes": ["The remaining notes are on the crystal's structure and ground state.", "Its volume ends 6% smaller than in the measured structure from which it began. The calculation leaves out thermal and zero-point expansion."]}, "run_times": {"this_property": ["Our DFT code, r²SCAN+rVV10 single point with Bader charges (64 atoms, 72 k-points): 45 s on 16 vCPUs (Intel Xeon)."]}}